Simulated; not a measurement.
{"formula": "NaMgF3", "space_group": "Cmcm", "property": "orbital make-up of the electronic states", "method": {"name": "r²SCAN, with Löwdin's projections of the states", "program": "our DFT code", "known_error": "In our tests on 61 crystals, our DFT code and VASP agreed within 0.05 eV on a centre and 1 point on a share nine times in ten, but another choice of orbitals often changes a share by 10 to 60% of itself, and typically moves a centre by 0.1 eV, or by 0.3 for an early metal's d and 0.7 for a metal's p."}, "notes": ["Our DFT code projects the states on free atoms' orbitals, made orthogonal by Löwdin's method, and our own script averages over energy, so counts and shares are approximate.", "A shell's centre is the mean energy of the middle 80% of its filled states, over all its element's atoms, and its marks are the means around their 10% and 90% points. Its count includes its share of the bonds, so a formally empty shell has one too.", "What a shell has below the lowest energy that is counted, as in the 2s bands of N, O and F, is left out, so its count can be short.", "Energies are from the valence-band top, and states are counted down to −12 eV. A shell may have gaps between its marks, so its centre is a mean and needn't be a level. Weight in a distant band can pull a mark far out, and the centre too.", "The shares of the highest filled and the lowest empty state are means over any states that are degenerate with them. Those within 0.3 eV can differ, since a flatter band nearby can outweigh that state.", "The remaining notes are on the crystal's structure and ground state.", "A real form can lie above another if it is made at high pressure or temperature. DFT can also misrank two forms, as r²SCAN puts rutile above anatase, and hcp Co above bcc.", "The gap of a halide in r²SCAN is typically 25 to 35% too narrow, by our tests."], "caution": "Some of these results are doubtful; see the notes after them.", "values": {"filled_shells": {"F 2p": {"electrons_per_atom": 5.8, "centre_eV": -1.23, "lower_mark_eV": -2.5, "upper_mark_eV": -0.2}}, "shares_within_0.3_eV_of_the_valence_band_top_percent": {"F 2p": 99, "the rest": 1}, "shares_within_0.3_eV_of_the_conduction_band_bottom_percent": {"F 2p": 1, "the rest": 99}, "shares_of_the_highest_filled_state_percent": {"F 2p": 100}, "shares_of_the_lowest_empty_state_percent": {"the rest": 100}}, "structure": {"cell": {"a": 2.987, "b": 9.963, "c": 7.326}, "sites": [["Na", "4c", 0, 0.2561, 0.25], ["Mg", "4a", 0, 0, 0], ["F", "4c", 0, 0.9282, 0.25], ["F", "8f", 0, 0.3728, 0.5578]], "relaxed_in": "r²SCAN", "starting_structure": "a calculated one from the Materials Project"}, "ground_state": {"method": "r²SCAN", "program": "our DFT code", "energy_above_hull_meV_per_atom": 28, "magnetic_order": "none"}, "notes_on_the_results": {"notes": ["The rest of the states lies in shells that aren't named, such as most elements' outer s, or in no orbital, as between the atoms. At the conduction-band bottom it is so large that the named shells are a poor description. Most metals' empty p shells aren't projected on, so their neighbours' counts and shares take in part of that weight.", "The remaining notes are on the crystal's structure and ground state.", "The crystal lies 28 meV per atom above another structure of this formula, a measured one (COD 9010943) in space group Pnma."]}, "run_times": {"this_property": ["Our DFT code, r²SCAN single point with density of states (10 atoms, 324 k-points, 2,888-point k-mesh for the density of states): 15 s on 16 vCPUs (AMD EPYC)."]}}